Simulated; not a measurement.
{"formula": "Sn2(SO4)3", "space_group": "R-3", "property": "effective masses", "method": {"name": "r²SCAN without spin–orbit coupling or phonons, as the bare bands' conductivity masses, averaged over each edge's carriers at 300 K", "program": "The DFT code and BoltzTraP2 26.3.1"}, "notes": ["A carrier's mass is the harmonic mean over directions.", "The distance to the next band is the least at one k-point, among the states within 0.1 eV of the edge.", "A density-of-states mass gives the effective density of states at 300 K, and can lie under the conductivity mass where a band isn't parabolic.", "Values are capped at 50 mₑ. A heavier mass is only rough, and the interpolation's noise can make it far too light.", "Coordinates of k are in the reciprocal axes of the conventional cell.", "The remaining notes are on the crystal's structure and ground state.", "The gap in r²SCAN is typically 20 to 30% too narrow, by our tests."], "caution": "Some of these results are doubtful; see the notes after them.", "structure": {"cell": {"a": 8.391, "c": 25.194}, "sites": [["Sn", "6c", 0, 0, 0.1318], ["Sn", "6c", 0, 0, 0.3382], ["S", "18f", 0.0088, 0.3158, 0.2582], ["O", "18f", 0.0267, 0.2656, 0.2049], ["O", "18f", 0.072, 0.8417, 0.0713], ["O", "18f", 0.0838, 0.8529, 0.7065], ["O", "18f", 0.0906, 0.8637, 0.3855]], "relaxed_in": "r²SCAN", "starting_structure": "a calculated one from the Alexandria database"}, "values": {"electron_mass_mₑ": 4.5, "electron_masses_by_direction_mₑ": {"in the ab plane": 3.2, "along c": 34}, "electron_density_of_states_mass_mₑ": 4.3, "effective_density_of_conduction_states_at_300_K_per_cm3": 2.2e+20, "conduction_bottom_at": "zone-boundary point k = (0, 0, 1.5)", "distance_to_the_next_conduction_band_eV": 0.09, "hole_mass_mₑ": 20, "hole_masses_by_direction_mₑ": {"in the ab plane": 14, "along c": "over 50"}, "hole_density_of_states_mass_mₑ": 17, "effective_density_of_valence_states_at_300_K_per_cm3": 1.7e+21, "valence_top_at": "near k = (0.2, −0.13, 0.08)", "distance_to_the_next_valence_band_eV": 0.0}, "ground_state": {"method": "r²SCAN", "program": "dft", "energy_above_hull_meV_per_atom": 17, "magnetic_order": "none"}, "notes_on_the_results": {"notes": ["Holes, whose edge lies at a point near k = (0.2, −0.13, 0.08): 14.5 mₑ in the ab plane and 110 along c, with a harmonic mean of 20.3. Their density-of-states mass, with all bands and valleys, is 16.5 mₑ. At the edge's own wavevector, the next band lies 0.36 eV lower. Among the states within 0.1 eV of the edge, that vertical distance falls to zero.", "HSE06 puts the valence top at zone-boundary point k = (0, 0, 1.5), so the holes' masses may differ from these.", "The remaining notes are on the crystal's structure and ground state.", "Learned potentials relaxed some other structures of this formula and put them higher, and DFT didn't calculate them, so one may still be lower."], "on_the_method": {"known_error": "We have no test on bands as narrow as its electrons' and holes', whose masses depend strongly on the functional, and whose real carriers often hop as small polarons."}}, "run_times": {"this_property": ["r²SCAN single point with band energies, 5 runs (34 atoms, 25 k-points): from 8 s (bands at 19 k-points) to 1.8 min (bands at 320 k-points) on 16 vCPUs (AMD EPYC), summing to 4.4 min.", "r²SCAN single point with band energies (34 atoms, 25 k-points, bands at 1 k-point): 13 s on 4 vCPUs (AMD EPYC).", "BoltzTraP2, band interpolation and Boltzmann transport (34 atoms, 4 bands, 225 irreducible k-points): 3 s on 4 vCPUs (Intel Xeon).", "Together these used 71 vCPU-minutes."]}}